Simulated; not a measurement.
{"formula": "EuHf(PO4)2", "space_group": "C2/m", "property": "band gap", "method": {"name": "HSE06, without phonons or spin–orbit coupling, but for the values that name the coupling", "program": "our DFT code", "known_error": "In our tests on three rock-salt chalcogenides of divalent europium, HSE06's gap was 1 to 1.5 eV narrower than the measured one, and we have no test on its other compounds."}, "notes": ["With divalent europium this gap depends on the code: VASP's is usually about 0.3 eV narrower than our DFT code's.", "That is with the moments along c, and is only an estimate, since a magnet's band edges may be other states in the two methods.", "Coordinates of k are in the reciprocal axes of the conventional cell.", "The remaining notes are on the crystal's structure and ground state.", "r²SCAN can make the volume of a compound of divalent Eu 5% too small.", "r²SCAN puts europium's filled 4f states too high, so the real gap may be much wider than r²SCAN's.", "r²SCAN can choose the wrong magnetic order, or give one to a crystal that really has none."], "caution": "The crystal's structure or ground state is in some doubt; see the notes after the results.", "values": {"band_gap_eV": 3.02, "gap_type": "direct", "valence_top_at": "zone-boundary point k = (1, 0, 0)", "conduction_bottom_at": "zone-boundary point k = (1, 0, 0)", "least_direct_gap_eV": 3.02, "band_gap_with_spin_orbit_eV": 2.74}, "structure": {"cell": {"a": 8.321, "b": 5.324, "c": 7.497, "beta": 92.39}, "sites": [["Eu", "2a", 0, 0, 0], ["Hf", "2c", 0, 0, 0.5], ["P", "4i", 0.3635, 0, 0.7287], ["O", "4i", 0.2357, 0, 0.5755], ["O", "4i", 0.2987, 0, 0.913], ["O", "8j", 0.0306, 0.2627, 0.2971]], "relaxed_in": "r²SCAN", "starting_structure": "a calculated one, made by putting other elements into a structure from the Materials Project or the Crystallography Open Database and relaxing it with the learned potential PET-OMat"}, "ground_state": {"method": "r²SCAN", "program": "our DFT code", "energy_above_hull_meV_per_atom": 11, "band_gap_eV": 0.77, "band_gap_with_spin_orbit_eV": 0.48, "magnetic_order": "ferromagnetic", "kind_of_order_is_decided_in_this_method": false}, "notes_on_the_results": {"notes": ["Both edges belong to the majority spin.", "The valence bands are as high at the zone-boundary point k = (0.5, 0.5, 0), to within 0.01 eV.", "The gap with spin–orbit coupling is HSE06's, less the 0.28 eV that the coupling takes from the gap in r²SCAN on this structure.", "The remaining notes are on the crystal's structure and ground state.", "Another structure of this formula, one built by analogy with a form of SrTiP₂O₈, in space group C2/c, lies 7 meV per atom below the crystal.", "Going by its formulas, the lowest mixture of competing phases holds more trivalent Eu than the crystal does. r²SCAN binds that ion too weakly, and so puts the crystal too low against that mixture.", "The magnetic order is undecided, since the lowest states are too close to rank with confidence."]}, "run_times": {"this_property": ["Our DFT code, HSE06 single point with band energies (12 atoms, 48 k-points, bands at 4 k-points, spin-polarised): 49 s on 16 vCPUs (Intel Xeon)."]}}